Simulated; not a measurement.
{"formula": "CdZnTe2", "space_group": "P3m1", "property": "point defect", "of": {"defect": "Cd vacancy"}, "method": {"name": "HSE06 supercell at one k-point, with the atoms held where r²SCAN+rVV10 left them after a search in PBEsol, and corrected for its size, with a higher spin's energy counted from its closed shell's by a second code", "program": "VASP 6.6.1, with our DFT code for the band gap and the permittivities, our DFT code for the energy of a higher spin against its closed shell, and pydefect 0.10.1 for the correction", "known_error": "This sort of defect wasn't checked systematically, but donors' levels deeper than 0.1 eV were 0.3 eV from measured ones on average, and anion vacancies' 0.5 eV. None of those checks against measurement had a state whose energy was counted from its closed shell's by a second code, as one is here."}, "notes": ["Charges from +4 to −2 were calculated, in a supercell of 48 atoms whose images lie 11.5 Å apart. There, at one mean-value k-point, away from Γ, VASP relaxed 29 defect structures with PBEsol, and then, with r²SCAN+rVV10, the best at each charge that the defect held. A relaxation stops, often at its first step in the second functional, once it is predicted to gain under 4 meV more in the first or 8 meV in the second, and that gain is counted. One that runs out of steps may have up to 50 meV left. The size correction (after Kumagai and Oba) uses a static permittivity of 10.1 to 10.5 by axis.", "The remaining notes are on the crystal's structure and ground state.", "The gap in r²SCAN+rVV10 is typically 20 to 30% too narrow, by our tests.", "With spin–orbit coupling a gap in r²SCAN+rVV10 is usually too narrow, so it needn't be nearer the real one than the gap without."], "caution": "Some of these results are doubtful; see the notes after them.", "structure": {"cell": {"a": 4.434, "c": 7.355}, "sites": [["Cd", "1a", 0, 0, 0], ["Zn", "1b", "1/3", "2/3", 0.4924], ["Te", "1a", 0, 0, 0.3819], ["Te", "1b", "1/3", "2/3", 0.8508]], "relaxed_in": "r²SCAN+rVV10", "starting_structure": "a calculated one from the Alexandria database"}, "values": {"host_band_gap_eV": 1.69, "stable_charges": [2, 0, -1, -2], "transition_levels": [{"charges": "+2/0", "above_valence_band_eV": null, "below_conduction_band_eV": null}, {"charges": "0/-1", "above_valence_band_eV": null, "below_conduction_band_eV": null}, {"charges": "-1/-2", "above_valence_band_eV": null, "below_conduction_band_eV": null}]}, "ground_state": {"method": "r²SCAN+rVV10", "program": "our DFT code", "energy_above_hull_meV_per_atom": 25, "magnetic_order": "none"}, "notes_on_the_results": {"notes": ["VASP then ran HSE06 on six of the defect's structures and on the perfect cell, with the atoms held. Those are the states that were stable in r²SCAN or might become so, and the hybrid hasn't tested any other charge. The valence-band top is the perfect cell's highest level, moved by r²SCAN's step from its k-point to the true top, and the gap of 1.7 eV is HSE06's by our DFT code. These values leave out spin–orbit coupling, which narrows the ground state's gap by 0.27 eV.", "A carrier is widely spread in the hybrid. In so small a cell its exchange with itself and the size correction then make its level too deep, so that isn't settled. In our tests such acceptors came out 0.15 to 0.35 eV deeper than measured.", "As the Fermi level rises through the gap, the defect's charge goes from +2 to 0, then −1, then −2. (+2/0) isn't settled, and came out 0.03 eV above the valence-band top and 1.66 eV below the conduction-band bottom. It takes more than one electron at once (negative U), and there the charge +1 lies 0.12 eV higher. (0/−1) isn't settled, and came out 0.12 eV above the valence-band top and 1.57 eV below the conduction-band bottom. (−1/−2) isn't settled, and came out 0.58 eV above the valence-band top and 1.10 eV below the conduction-band bottom.", "Counting from the valence-band top, the study from r²SCAN+rVV10's energies, in the same gap, has (0/−1) at 0.00 eV; (−1/−2) at 0.43 eV.", "At a charge of −2, its 4 nearest Te (at first 2.79 Å away) move about 0.3 Å inwards. At a charge of −1, with one unpaired electron and 35% of the atoms' spin on one Te, its 4 nearest Te (at first 2.79 Å away) move by 0.2 to 0.4 Å inwards. At a charge of 0, with two unpaired electrons and 54% of the atoms' spin on three Te, its 4 nearest Te (at first 2.79 Å away) move by 0.2 to 0.4 Å inwards. At a charge of +2, one Te atom nearby moves 3.3 Å, into the empty site, and then has 3 Te at 2.87 to 2.97 Å.", "Where a closed shell's last filled and first empty orbitals lay close in energy and were at least partly localised, our DFT code relaxed it in r²SCAN+rVV10 both without spin and as a triplet. For the charge of 0, where they lay 0.14 eV apart, the triplet was then relaxed in VASP too, and there it lies 0.04 eV higher than the closed shell. So the spin at 0 is unsure in r²SCAN+rVV10. Our DFT code then ran HSE06 on both spins, each held at its own structure in r²SCAN+rVV10. The higher spin's energy is VASP's for the closed shell plus our DFT code's difference, and its atoms' spins are our DFT code's, by Hirshfeld's partition. In HSE06 the triplet at 0 is 0.03 eV lower than the closed shell, and takes its place. That is too near for HSE06 to settle the spin. No state with opposed spins and no net moment was sought.", "At a charge of 0 and −1 a carrier has a wide orbital, which in so small a cell gains up to 0.09 eV too much by exchange with itself, so it may be bound that much less.", "At a charge of 0 or above, the vacancy's holes can bond the anions around it in many ways. So further starting structures brought those anions together, or moved one towards the empty site. The most promising new structures, if any, were also relaxed in r²SCAN+rVV10, and count where it finds them clearly lower. A still lower one isn't ruled out. That near the valence-band top, and at so high a charge, (+2/0) may not lie in the gap at all, given the error of the correction for the cell's size.", "Each charge's spin was chosen at a k-point that splits degenerate levels, and in PBEsol unless another came close there or a triplet was run as above, so a higher one may be the true one. At a charge of +2 it has in effect become Te on Cd's site beside a vacancy of Te. No barrier to that change was calculated, so a plain vacancy may persist, with other levels. Only the nearest neighbours are listed, so longer bonds may be left out.", "The remaining notes are on the crystal's structure and ground state.", "Another structure of this formula, one from the Materials Project in space group I-42d, lies 22 meV per atom below the crystal."]}, "run_times": {"this_property": ["Our DFT code, r²SCAN single point, 2 runs (4 atoms): 3 s (75 k-points) and 6 s (375 k-points) on 4 vCPUs (AMD EPYC).", "Our DFT code, r²SCAN single point with band energies, 2 runs (4 atoms, 75 k-points): 4 s (bands at 7 k-points) and 7 s (bands at 68 k-points) on 4 vCPUs (AMD EPYC).", "Our DFT code, HSE06 single point (4 atoms, 144 k-points): 20 s on 16 vCPUs (AMD EPYC).", "Our DFT code, r²SCAN single point with band energies (4 atoms, 196 k-points, bands at 4 k-points): 6 s on 4 vCPUs (AMD EPYC).", "Our DFT code, r²SCAN DFPT Γ-point phonons, permittivity and Born charges with their ground state (4 atoms, 240 k-points, 756-point k-mesh for the density and further k-points of its own for the field's response): 38 s on 16 vCPUs (AMD EPYC).", "pydefect, finite-size charge corrections, 34 runs: 2 to 3 s each on 4 vCPUs (AMD EPYC), summing to 80 s.", "Our DFT code, r²SCAN+rVV10 relaxation of a supercell's atoms, to compare its spins, 2 runs (47 atoms, 1 k-point): 2.7 min (2 steps) and 5.5 min (spin-polarised, 3 steps) on 4 vCPUs (Intel Xeon).", "Our DFT code, HSE06 single point of a supercell, to compare its spins, 2 runs (47 atoms, 1 k-point): 1.7 min and 3.3 min (spin-polarised) on 4 vCPUs (Intel Xeon).", "Its runs, timed or not, include those on the perfect crystal, and the semilocal search for the defect's structures."]}}